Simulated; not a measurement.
{"formula": "Nb2MnPd9", "space_group": "P4/mmm", "property": "magnetic moments under pressure", "method": {"name": "r²SCAN, from cells of slightly less and more volume with the shape and atoms relaxed, at 0 K", "program": "dft", "known_error": "In our tests of r²SCAN on three strongly magnetic metals, the net moment's fall with pressure was within 12% of the measured one in two of them, but three times too small in YFe₂, and in 29 crystals whose d ln m/d ln V was 1 or more, another meta-GGA found no magnetic order in half, and typically differed by a factor of two in the rest."}, "notes": ["The remaining notes are on the crystal's structure and ground state.", "r²SCAN can give a metal moments that are too large, or that the real one lacks, and can choose the wrong order."], "caution": "The crystal's structure or ground state is in some doubt; see the notes after the results.", "values": {"log_moment_slope_with_log_volume": 0.22, "hydrostatic_bulk_modulus_GPa": 192}, "structure": {"cell": {"a": 3.928, "c": 11.81}, "sites": [["Nb", "2g", 0, 0, 0.3258], ["Mn", "1a", 0, 0, 0], ["Pd", "1c", 0.5, 0.5, 0], ["Pd", "2e", 0, 0.5, 0.5], ["Pd", "2h", 0.5, 0.5, 0.3367], ["Pd", "4i", 0, 0.5, 0.1703]], "relaxed_in": "r²SCAN", "starting_structure": "a calculated one from the Alexandria database"}, "ground_state": {"method": "r²SCAN", "program": "dft", "energy_above_hull_meV_per_atom": 22, "magnetic_order": "antiferromagnetic", "kind_of_order_is_decided_in_this_method": false}, "notes_on_the_results": {"notes": ["With 2% less and more volume (steps of 0.02 in ln V), and the shape and atoms relaxed, in the same magnetic order, the pressure changes by +4.04 and −3.63 GPa, which is a bulk modulus of 192 GPa. Each 1% of volume changes a by 0.32% and c by 0.36%.", "The integral of the spin density's size, which is 0.40 μB per atom, changes by −0.46% when squeezed and by +0.44% when stretched, so d ln m/d ln V is 0.22.", "The remaining notes are on the crystal's structure and ground state.", "The magnetic order is undecided, since the lowest states are too close to rank with confidence."]}, "run_times": {"this_property": ["r²SCAN relaxation in a fixed cell, 6 runs (24 atoms, 320 k-points, spin-polarised): from 65 s to 2.9 min (both of those: 4 steps) on 16 vCPUs, summing to 13 min."]}}